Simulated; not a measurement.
{"formula": "YScZn2Sn2", "space_group": "P6_3/mmc", "property": "surface energy and work function", "of": {"face": "(1 0 -1 0)", "termination": "ZnSn, with YSc at 1.27 Å beneath it as cut"}, "method": {"name": "r²SCAN on a slab", "program": "dft", "known_error": "In our r²SCAN tests, work functions were 0.2 eV too low on average and up to 0.7 (37 faces of 16 crystals), and five elements' mean surface energies within 21% of measurement; compounds' are untested."}, "notes": ["The surface stress is rough: in our test on one face of a metal, it went from 0.8 to 1.9 N/m with the mesh and the thickness.", "The slab is bare and stoichiometric. A learned potential (PET-OMat) chose its cut and starting positions, from which r²SCAN relaxed it. A reconstruction may have been missed, and no other thickness was tried.", "The values leave out spin–orbit coupling."], "structure": {"cell": {"a": 4.387, "c": 15.775}, "sites": [["Y", "2a", 0, 0, 0], ["Sc", "2b", 0, 0, 0.25], ["Zn", "4f", "1/3", "2/3", 0.1672], ["Sn", "4f", "1/3", "2/3", 0.6179]], "relaxed_in": "r²SCAN", "starting_structure": "a calculated one from the Open Quantum Materials Database", "slab": {"atoms": 36, "thickness_A": 11.4, "surface_cell": {"a": 4.39, "b": 15.78, "gamma": 90.0}}}, "values": {"surface_energy_J_per_m2": 1.37, "work_function_eV": 4.45, "tensile_surface_stress_averaged_over_directions_N_per_m": 1.8, "outer_atoms_move_out_from_slab_middle_A": {"Zn": 0.25, "Sn": -0.02}}, "ground_state": {"method": "r²SCAN", "program": "dft", "energy_above_hull_meV_per_atom": 0, "magnetic_order": "none"}, "notes_on_the_results": {"notes": ["The cut breaks 11.6 Zn–Sn (2.65 Å), 5.8 Sc–Sn (3.28 Å), 5.8 Sc–Zn (2.85 Å), 5.8 Y–Sn (3.14 Å) and 5.8 Y–Zn (3.66 Å) bonds per nm², for the two new faces together.", "Another cut of this face gives 1.34 J/m²."]}, "run_times": {"this_property": ["The learned potential PET-OMat, first guess at the structure, which DFT may not use (12 atoms): 11 s on 4 vCPUs (Intel Xeon).", "The learned potential PET-OMat, screening and relaxations of candidate slabs, 3 runs (at most 112 atoms): from 35 s (1 face) to 7.4 min (14 faces) on 16 vCPUs (AMD EPYC), summing to 10 min.", "r²SCAN relaxation in a fixed cell, 4 runs (cell with vacuum): from 35 s (36 atoms, 27 k-points, 5 steps) to 53 s (48 atoms, 18 k-points, 6 steps) on 16 vCPUs, summing to 2.8 min.", "r²SCAN single point, 7 runs: from 45 s (48 atoms, 39 k-points, cell with vacuum) to 77 s (24 atoms, 104 k-points, cell with vacuum) on 16 vCPUs, summing to 6.9 min.", "Together these used 5.3 vCPU-hours.", "These runs were for 4 cuts of its faces together."]}}